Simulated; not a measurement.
{"conductor": "RhAl (CsCl type)", "boundary": "Σ5 (210)[001] symmetric tilt boundary", "disorientation_deg": 36.9, "series": ["The resistance of grain boundaries in RhAl (CsCl type): symmetric tilt about [001]", "The resistance of grain boundaries in RhAl (CsCl type): symmetric tilt about [11-2]", "The resistance of grain boundaries in RhAl (CsCl type): the misorientation of the (310) twin, on other planes through [001]", "The resistance of the Σ5 (210)[001] symmetric tilt boundary in cubic conductors"], "method": "Landauer transmission at zero bias between two semi-infinite perfect crystals, from plane-wave PAW DFT in our DFT code, in r²SCAN, PBEsol and LAK (the meta-GGA of Lebeda, Aschebrock and Kümmel), all on one structure. The junction's potential comes from a slab of 150 atoms, with about 15 Å or more of each crystal, k-points that span 38 Å or more, a Gaussian smearing of 0.1 eV and no search for lower electronic states. The program then solved that slab again with Fermi–Dirac occupations at 300 K, on k-points that it chose for an error of 1% in the resistance (301 inequivalent ones in r²SCAN, where the table of runs counts the first run's). Each crystal's potential comes from a bulk run of its own. The plane waves fade out smoothly around 450 eV in r²SCAN, 360 eV in PBEsol and 570 eV in LAK. The conductance per area, G, is averaged over the electrons' energies at 300 K, with the atoms at rest, and is summed over 642 inequivalent k-points in r²SCAN, which the program refined. With G₁ and G₂ the perfect crystals' ballistic conductances, the specific resistance is 1/G − (1/G₁ + 1/G₂)/2, a formula that takes the arriving electrons' directions to be randomised. 1 fΩ m² is 10⁻¹⁵ Ω m².", "structure_found_by": "The clean boundary is flat, ordered and at 0 K. 1,797 trials on interatomic potentials, ranked by the learned potential PET-MAD, proposed its forms, at the crystal's own composition. r²SCAN relaxed the best in a periodic bicrystal, whose boundaries are about 13 Å apart, and this is the lowest that ended soundly, or the simplest that ties with it. It was then set between two perfect crystals at r²SCAN's lattice, which were held at the offset of that bicrystal's grains, and r²SCAN relaxed the 20 Å between them again, in a slab with about 7 Å or more of each.", "tests": "On 15 ordered grain boundaries in 11 conductors, 25 Å of each crystal in the slab changed the resistance by at most 0.5%. Relaxing a region about 10 Å thicker around each of those boundaries changed its resistance by at most 2%. As a second code, SIESTA with TBtrans repeated 200 of our smaller ordered boundaries in PBEsol, on the same structures and by the same formula. Of those, 95 had a guest, and 183 were drawn at random. It gave no result on 2 more. Our DFT code's whole resistance differed from SIESTA's by a median 1.3%, and by at most 20%.", "lab_check": "We found no usable measurement of the resistance of a boundary or fault in such a compound. On elemental metals' clean boundaries this method missed its lab check, as in earlier studies, since real polycrystals resisted up to several times as much.", "results": {"r²SCAN": {"specific_resistance_fOhm_m2": 3.44, "conductance_per_fOhm_m2": 0.1748, "perfect_crystal's_ballistic_conductance_per_fOhm_m2": 0.438, "percent_of_channels_reflected": 60.1, "program's_estimate_of_the_k_sum's_error_in_the_conductance_percent": 0.7}, "PBEsol": {"specific_resistance_fOhm_m2": 3.24, "conductance_per_fOhm_m2": 0.1826, "perfect_crystal's_ballistic_conductance_per_fOhm_m2": 0.447, "percent_of_channels_reflected": 59.1, "program's_estimate_of_the_k_sum's_error_in_the_conductance_percent": 0.6}, "LAK": {"specific_resistance_fOhm_m2": 3.84, "conductance_per_fOhm_m2": 0.1611, "perfect_crystal's_ballistic_conductance_per_fOhm_m2": 0.422, "percent_of_channels_reflected": 61.8, "program's_estimate_of_the_k_sum's_error_in_the_conductance_percent": 0.7}}, "range_across_methods_as_percent_of_their_mean": 17.2, "resistivity_that_one_such_boundary_across_a_line_every_10_nm_would_add_uOhm_cm": {"r²SCAN": 34.4, "PBEsol": 32.4, "LAK": 38.4}, "copper_calculated_likewise": {"boundary": "Σ5 (210)[001] symmetric tilt boundary", "specific_resistance_fOhm_m2": {"r²SCAN": 0.142, "PBEsol": 0.14, "LAK": 0.146}, "this_boundary's_over_that": {"r²SCAN": 24, "PBEsol": 23, "LAK": 26}}, "the_boundary": {"about": "In r²SCAN, for the clean boundary in the periodic bicrystal. A bond joins unlike atoms within 3.22 Å. An atom is disturbed if its neighbours lie, as a root mean square, over a tenth of the shortest bond from their places in either grain.", "lattice_constants_A": [2.979, 2.979, 2.979], "energy_J_m2": 1.694, "excess_volume_A3_per_A2": 0.42, "repeat's_area_A2": 39.7, "the_boundary's_plane_is": "no mirror or glide plane", "disturbed_atoms_per_nm2": 42.8, "net_bonds_missing_per_nm2": 10.1, "shortest_distances_A": {"bicrystal": {"Al–Al": 2.72, "Al–Rh": 2.38, "Rh–Rh": 2.64}, "bulk": {"Al–Al": 2.98, "Al–Rh": 2.58, "Rh–Rh": 2.98}}}, "its_electrons": {"method": "r²SCAN", "percent_reflected_at_0.15_eV_below_the_Fermi_level_at_it_and_0.15_eV_above": [65, 60, 57], "least_and_most_Bader_charge_e": {"between_the_crystals": {"Al": [1.54, 2.15], "Rh": [-2.39, -1.68]}, "in_the_lower_crystal": {"Rh": -2.15, "Al": 2.15}}}, "structure": {"repeat_in_the_plane_A": [[5.9571, 0.0, 0.0], [2.9785, 6.6602, 0.0]], "lower_crystal": {"fills_the_heights_below_A": 3.381, "vectors_A": [[2.9785, 0.0, 0.0], [0.0, 6.6602, 0.0], [0.0, -2.6641, 1.332]], "atoms_A": [["Rh", 4.468, 1.841, 4.38], ["Al", 5.957, 1.175, 6.378]]}, "atoms_between_A": [["Al", 5.957, 6.505, 3.707], ["Al", 2.979, 6.505, 3.707], ["Rh", 4.468, 1.847, 4.379], ["Rh", 1.489, 1.844, 4.375], ["Al", 5.957, 3.843, 5.051], ["Al", 2.978, 3.843, 5.051], ["Rh", 7.446, 5.849, 5.709], ["Rh", 4.468, 5.847, 5.706], ["Al", 5.952, 1.195, 6.373], ["Al", 2.984, 1.195, 6.373], ["Rh", 1.489, 3.182, 7.043], ["Rh", 4.468, 3.177, 7.053], ["Al", 5.964, 5.184, 7.698], ["Al", 2.971, 5.184, 7.698], ["Rh", 1.489, 0.552, 8.34], ["Rh", 4.468, 0.529, 8.374], ["Al", 5.955, 2.509, 9.121], ["Al", 2.98, 2.509, 9.121], ["Rh", 4.468, 4.533, 9.648], ["Rh", 7.446, 4.556, 9.71], ["Al", 3.03, 6.557, 10.332], ["Al", 5.906, 6.557, 10.332], ["Rh", 1.489, 1.893, 11.107], ["Rh", 4.468, 1.709, 11.16], ["Al", 5.887, 3.849, 11.641], ["Al", 3.049, 3.849, 11.641], ["Rh", 4.468, 5.94, 12.233], ["Al", 7.446, 6.004, 12.499], ["Rh", 7.446, 3.582, 13.54], ["Rh", 4.468, 3.462, 13.615], ["Al", 2.931, 1.443, 13.774], ["Al", 6.004, 1.443, 13.774], ["Rh", 4.468, 6.198, 14.862], ["Rh", 7.446, 6.24, 14.869], ["Al", 5.962, 4.217, 15.471], ["Al", 2.974, 4.217, 15.471], ["Rh", 1.489, 2.185, 16.096], ["Rh", 4.468, 2.165, 16.132], ["Al", 5.97, 0.205, 16.767], ["Al", 2.965, 0.205, 16.767], ["Rh", 7.446, 4.842, 17.495], ["Rh", 4.468, 4.848, 17.496], ["Al", 5.955, 2.828, 18.069], ["Al", 2.981, 2.828, 18.069], ["Rh", 1.489, 0.843, 18.8], ["Rh", 4.468, 0.833, 18.803], ["Al", 2.979, 5.497, 19.453], ["Al", 5.957, 5.497, 19.453], ["Rh", 7.446, 3.489, 20.122], ["Rh", 4.468, 3.492, 20.121], ["Al", 5.956, 1.499, 20.779], ["Al", 2.98, 1.499, 20.779], ["Rh", 7.446, 6.153, 21.456], ["Rh", 4.468, 6.156, 21.456], ["Al", 5.957, 4.153, 22.112], ["Al", 2.979, 4.153, 22.112], ["Rh", 4.468, 2.156, 22.783], ["Rh", 1.489, 2.156, 22.783]], "upper_crystal": {"fills_the_heights_above_A": 23.116, "vectors_A": [[-2.9785, 0.0, 0.0], [0.0, -6.6602, 0.0], [0.0, 2.6641, 1.332]], "atoms_A": [["Rh", 4.468, 4.819, 17.455], ["Al", 2.979, 5.485, 19.453]]}}, "run_times": ["r²SCAN relaxation between two leads, in our DFT code (102 atoms): 11 s on one H200.", "r²SCAN transmission in our DFT code (150 atoms): 426 s on one H200.", "PBEsol transmission in our DFT code (150 atoms): 255 s on one H200.", "LAK transmission in our DFT code (150 atoms): 1,053 s on one H200."]}